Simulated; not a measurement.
{"formula": "LaP5", "space_group": "P2_1/m", "property": "band gap", "method": {"name": "HSE06, without phonons or spin–orbit coupling, but for the values that name the coupling", "program": "dft"}, "notes": ["Coordinates of k are in the reciprocal axes of the conventional cell.", "The remaining notes are on the crystal's structure and ground state.", "A crystal with this formula and space group has been made, but this one began from another, predicted structure, and needn't have the same arrangement of atoms."], "structure": {"cell": {"a": 5.065, "b": 9.698, "c": 5.564, "beta": 103.58}, "sites": [["La", "2e", 0.0239, 0.25, 0.3619], ["P", "2e", 0.3001, 0.25, 0.9193], ["P", "4f", 0.2983, 0.5355, 0.3953], ["P", "4f", 0.3837, 0.589, 0.0445]], "relaxed_in": "r²SCAN", "starting_structure": "a calculated one from the Alexandria database"}, "values": {"band_gap_eV": 0.45, "gap_type": "indirect", "valence_top_at": "zone-boundary point k = (0.5, 0, 0)", "conduction_bottom_at": "zone-boundary point k = (0, 0, 0.5)", "least_direct_gap_eV": 1.35, "least_direct_gap_at": "zone-boundary point k = (0.5, 0, 0)", "band_gap_with_spin_orbit_eV": 0.45}, "ground_state": {"method": "r²SCAN", "program": "dft", "energy_above_hull_meV_per_atom": 0, "band_gap_eV": 0.1, "magnetic_order": "none"}, "notes_on_the_results": {"notes": ["Spin–orbit coupling doesn't change the gap in r²SCAN on this structure, and so is taken not to change HSE06's."], "on_the_method": {"known_error": "In our tests on 27 semiconductors to which it gave under 1 eV, HSE06 missed the measured gap by 0.2 eV on average."}}, "run_times": {"this_property": ["HSE06 single point with band energies (12 atoms, 72 k-points, bands at 6 k-points): 23 s on 16 vCPUs (AMD EPYC).", "r²SCAN+SOC single point with band energies (12 atoms, 60 k-points, with a search for the band edges over many further k-points): 18 s on 16 vCPUs (AMD EPYC).", "Together these used 11 vCPU-minutes.", "Of these, the runs added for a study of the band edges with spin–orbit coupling (methods run: r²SCAN+SOC) used 4.8 vCPU-minutes.", "A calculation may also rest on runs that weren't added for it."]}}